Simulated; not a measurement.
{"formula": "Ca2Pt3O8", "space_group": "R-3m", "property": "point defect", "of": {"defect": "interstitial Ca"}, "method": {"name": "HSE06 supercell at one k-point, with the atoms held where r²SCAN left them after a search in PBEsol, and corrected for its size", "program": "VASP 6.6.1, with our DFT code for the band gap and the permittivities, and pydefect 0.10.1 for the correction", "known_error": "This sort of defect wasn't checked systematically, but donors' levels deeper than 0.1 eV were 0.3 eV from measured ones on average, and anion vacancies' 0.5 eV."}, "notes": ["Charges from +2 to 0 were calculated, in a supercell of 78 atoms whose images lie 10.8 Å apart. There, at one mean-value k-point, away from Γ, VASP relaxed seven defect structures with PBEsol, and then, with r²SCAN, the best at each charge that the defect held. A relaxation stops, often at its first step in the second functional, once it is predicted to gain under 4 meV more in the first or 8 meV in the second, and that gain is counted. One that runs out of steps may have up to 50 meV left. The size correction (after Kumagai and Oba) uses a static permittivity of 7.4 to 9.5 by axis.", "Only its likeliest places were calculated, so a lower one may have been missed. Only the nearest neighbours are listed, so longer bonds may be left out.", "In such a compound of Pt, HSE06's gap may be too wide as well as too narrow, and the levels' depths err with it.", "The remaining notes are on the crystal's structure and ground state.", "In our tests on compounds of Rh, Ir, Pd, Pt or Au with oxygen or a halogen, the gap in r²SCAN was typically 30 to 50% narrower than HSE06's, which may itself be too wide."], "caution": "Some of these results are doubtful; see the notes after them.", "structure": {"cell": {"a": 6.223, "c": 15.366}, "sites": [["Ca", "6c", 0, 0, 0.3548], ["Pt", "9d", 0.5, 0, 0.5], ["O", "6c", 0, 0, 0.1045], ["O", "18h", 0.149, 0.851, 0.2377]], "relaxed_in": "r²SCAN", "starting_structure": "a measured one from the Crystallography Open Database"}, "values": {"host_band_gap_eV": 2.91, "stable_charges": [2, 0], "further_charges_may_be_stable": true, "transition_levels": [{"charges": "+2/0", "above_valence_band_eV": 1.58, "below_conduction_band_eV": 1.34}]}, "ground_state": {"method": "r²SCAN", "program": "our DFT code", "energy_above_hull_meV_per_atom": 0, "magnetic_order": "none"}, "notes_on_the_results": {"notes": ["VASP then ran HSE06 on three of the defect's structures and on the perfect cell, with the atoms held. Those are the states that were stable in r²SCAN or might become so, and the hybrid hasn't tested any other charge. The valence-band top is the perfect cell's highest level, moved by r²SCAN's step from its k-point to the true top, and the gap of 2.9 eV is HSE06's by our DFT code. These values leave out spin–orbit coupling, which widens the ground state's gap by 0.06 eV.", "As the Fermi level rises through the gap, the defect's charge goes from +2 to 0. (+2/0) lies 1.58 eV above the valence-band top and 1.34 eV below the conduction-band bottom. It takes more than one electron at once (negative U), and there the charge +1 lies 0.75 eV higher. No negative state was found to be stable in the gap.", "Counting from the valence-band top, the study from r²SCAN's energies, in the same gap, has (+2/0) at 1.53 eV.", "At a charge of +2, it has 6 O at 2.26 Å and 2 Ca at 2.69 Å. At a charge of 0, it has 5 O at 2.12 to 2.57 Å, and one O atom has moved 0.9 Å off its site.", "No run was made at a negative charge, since the search stops where PBEsol shows no level of the defect's own for more electrons, so such a state isn't ruled out.", "The remaining notes are on the crystal's structure and ground state.", "Learned potentials relaxed some other structures of this formula and put them higher, and DFT didn't calculate them, so one may still be lower."]}, "run_times": {"this_property": ["Our DFT code, r²SCAN single point (13 atoms, 4×4×4 k-mesh): 6 s on 4 vCPUs (AMD EPYC).", "Our DFT code, HSE06 single point with band energies (13 atoms, 108 k-points, bands at 2 k-points): 61 s on 16 vCPUs (AMD EPYC).", "Our DFT code, r²SCAN single point with band energies (13 atoms, 5×5×5 k-mesh, bands at 4 k-points): 7 s on 4 vCPUs (AMD EPYC).", "Our DFT code, r²SCAN DFPT Γ-point phonons, permittivity and Born charges with their ground state (13 atoms, 108 k-points, further k-points of its own for the field's response): 32 s on 16 vCPUs (AMD EPYC).", "pydefect, finite-size charge corrections, 9 runs: 2 to 3 s each on 4 vCPUs (AMD EPYC), summing to 22 s.", "Its runs, timed or not, include those on the perfect crystal, and the semilocal search for the defect's structures."]}}